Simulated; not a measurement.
{"formula": "TlVO(SO4)2", "space_group": "P2_12_12_1", "property": "point defect", "of": {"defect": "F on O's site", "site": ["O", "4a", 0.2079, 0.2327, 0.6151]}, "method": {"name": "HSE06 supercell at one k-point, with the atoms held where r²SCAN left them after a search in PBEsol, and corrected for its size", "program": "VASP 6.6.1, with our DFT code for the band gap and the permittivities, and pydefect 0.10.1 for the correction"}, "notes": ["VASP then ran HSE06 on three of the defect's structures and on the perfect cell, with the atoms held. Those are the states that were stable in r²SCAN or might become so, and the hybrid hasn't tested any other charge. The valence-band top is the perfect cell's highest level, moved by r²SCAN's step from its k-point to the true top, and the gap of 2.7 eV is HSE06's by our DFT code. These values leave out spin–orbit coupling, which hardly changes the ground state's gap.", "Only the nearest neighbours are listed, so longer bonds may be left out.", "In such a compound of Tl and V, HSE06's gap may be too wide as well as too narrow, and the levels' depths err with it.", "The remaining notes are on the crystal's structure and ground state.", "The gap in r²SCAN is typically 20 to 30% too narrow, by our tests."], "caution": "Some of these results are doubtful; see the notes after them.", "values": {"host_band_gap_eV": 2.72, "stable_charges": [1, 0], "further_charges_may_be_stable": true, "transition_levels": [{"charges": "+1/0", "above_valence_band_eV": 1.55, "below_conduction_band_eV": 1.17}]}, "structure": {"cell": {"a": 4.945, "b": 8.846, "c": 16.95}, "sites": [["Tl", "4a", 0.2254, 0.0865, 0.4446], ["V", "4a", 0.2471, 0.1692, 0.1918], ["S", "4a", 0.2436, 0.3755, 0.9255], ["S", "4a", 0.2467, 0.7706, 0.1991], ["O", "4a", 0.0214, 0.1928, 0.2855], ["O", "4a", 0.026, 0.9156, 0.6116], ["O", "4a", 0.0463, 0.3327, 0.7383], ["O", "4a", 0.0533, 0.5866, 0.3601], ["O", "4a", 0.2079, 0.2327, 0.6151], ["O", "4a", 0.2138, 0.5176, 0.4889], ["O", "4a", 0.2437, 0.336, 0.163], ["O", "4a", 0.2409, 0.7821, 0.445], ["O", "4a", 0.2459, 0.0828, 0.7371]], "relaxed_in": "r²SCAN", "starting_structure": "a calculated one from the Materials Cloud three-dimensional crystals database, as copied in the data set Massive Atomic Diversity"}, "ground_state": {"method": "r²SCAN", "program": "our DFT code", "energy_above_hull_meV_per_atom": 0, "magnetic_order": "none"}, "notes_on_the_results": {"notes": ["Charges from +1 to −1 were calculated, in a supercell of 104 atoms whose images lie 9.9 Å apart. There, at one mean-value k-point, away from Γ, VASP relaxed 13 defect structures with PBEsol, and then, with r²SCAN, the best at each charge that the defect held. A relaxation stops, often at its first step in the second functional, once it is predicted to gain under 4 meV more in the first or 8 meV in the second, and that gain is counted. One that runs out of steps may have up to 50 meV left. The size correction (after Kumagai and Oba) uses a static permittivity of 7.6 to 19.0 by axis. Of three sites it is on the one that is lowest at a charge of +1, by 0.03 and 0.27 eV in PBEsol. Its other charges were started only there, and on another site its levels may differ. Of the nine sites that O has, only three were calculated.", "As the Fermi level rises through the gap, the defect's charge goes from +1 to 0. (+1/0) lies 1.55 eV above the valence-band top and 1.17 eV below the conduction-band bottom. No negative state was found to be stable in the gap (but no starting structure put a second electron into the first one's distortion).", "Counting from the valence-band top, the study from r²SCAN's energies, in the same gap, has (+1/0) at 1.65 eV. That study's energy at a charge of 0 isn't plain r²SCAN's, whose self-interaction tends to spread a carrier. The trapped electron's energy is taken from its orbital, as calculated in the same structure without that carrier.", "At a charge of +1, it has 1 S at 1.57 Å, where O had 1 S at 1.44 Å. At a charge of 0, with one unpaired electron and 82% of the atoms' spin on one V, it has 1 S at 1.57 Å, where O had 1 S at 1.44 Å.", "At a charge of 0, HSE06 leaves a force of 1.1 eV/Å, net of any in the perfect cell, on an atom, so that state might gain up to some tenths of an eV by relaxing. With self-interaction taken out, the study in r²SCAN traps an electron 1.07 eV from the conduction-band bottom, at a charge of 0. Methods can differ by half an eV or more on such a carrier, even on one structure."], "on_the_method": {"known_error": "Twenty donors' levels were 0.13 eV from measured ones on average, but the eight deeper than 0.1 eV were 0.3 off and the worst 1.2."}}, "run_times": {"this_property": ["Our DFT code, r²SCAN single point (52 atoms, 12 k-points): 31 s on 4 vCPUs (AMD EPYC).", "Our DFT code, r²SCAN single point (52 atoms, 60 k-points): 28 s on 16 vCPUs (AMD EPYC).", "Our DFT code, HSE06 single point with band energies (52 atoms, 18 k-points, bands at 2 k-points): 5.9 min on 32 vCPUs (AMD EPYC).", "Our DFT code, r²SCAN single point with band energies (52 atoms, 30 k-points, bands at 4 k-points): 21 s on 16 vCPUs (AMD EPYC).", "Our DFT code, r²SCAN DFPT Γ-point phonons, permittivity and Born charges with their ground state (52 atoms, 24 k-points, further k-points of its own for the field's response): 8.4 min on 16 vCPUs (AMD EPYC).", "Our DFT code, r²SCAN DFPT Γ-point phonons with their ground state (52 atoms, 80 k-points): 15 min on 16 vCPUs (AMD EPYC).", "pydefect, finite-size charge corrections, 21 runs: 2 to 3 s each on 4 vCPUs, summing to 52 s.", "Its runs, timed or not, include those on the perfect crystal, and the semilocal search for the defect's structures."]}}